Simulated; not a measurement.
{"formula": "Pt5Ag7", "space_group": "Pm", "property": "Bader charges", "method": {"name": "r²SCAN, with Bader's analysis of the density", "program": "our DFT code", "known_error": "In our tests on over 100 crystals, our DFT code's and VASP's mean charges of an element differed by 0.01 e in the median, and by about 0.3 e at most, in perchlorates, where our DFT code's match a calculation with all the electrons."}, "notes": ["Sites are numbered by element in the order of the structure's list, and are given only where an element's atoms differ by 0.05 e or more.", "A Bader charge is not an oxidation state: in a salt it's usually smaller, and in an alloy it also counts how the atoms share the space.", "Our own script averages the atoms' charges, and gives any maximum of the density on a bond between two like atoms of a non-metal or metalloid to those atoms.", "Electrons between the atoms, as in an electride, count as an atom's unless the density has a maximum there.", "The values leave out spin–orbit coupling."], "structure": {"cell": {"a": 8.086, "b": 2.806, "c": 8.601, "beta": 90.92}, "sites": [["Pt", "1a", 0, 0, 0], ["Pt", "1a", 0.007, 0, 0.3302], ["Pt", "1a", 0.4866, 0, 0.3241], ["Pt", "1b", 0.2442, 0.5, 0.1638], ["Pt", "1b", 0.7599, 0.5, 0.8409], ["Ag", "1a", 0.4997, 0, 0.9961], ["Ag", "1a", 0.5107, 0, 0.6673], ["Ag", "1a", 0.9941, 0, 0.6614], ["Ag", "1b", 0.2467, 0.5, 0.8314], ["Ag", "1b", 0.2518, 0.5, 0.5031], ["Ag", "1b", 0.7475, 0.5, 0.4881], ["Ag", "1b", 0.7488, 0.5, 0.1691]], "relaxed_in": "r²SCAN", "starting_structure": "a calculated one from the Alexandria database"}, "values": {"mean_charges_e": {"Pt": -0.24, "Ag": 0.17}, "charges_of_unlike_sites_e": {"Pt1": -0.17, "Pt2": -0.26, "Pt3": -0.31, "Pt4": -0.14, "Pt5": -0.31, "Ag1": 0.19, "Ag2": 0.11, "Ag3": 0.16, "Ag4": 0.15, "Ag5": 0.18, "Ag6": 0.16, "Ag7": 0.25}, "mean_basin_volumes_Å3": {"Pt": 17.5, "Ag": 15.4}}, "ground_state": {"method": "r²SCAN", "program": "our DFT code", "energy_above_hull_meV_per_atom": 33, "magnetic_order": "none"}, "run_times": {"this_property": ["Our DFT code, r²SCAN single point with Bader charges (12 atoms, 450 k-points): 36 s on 16 vCPUs (AMD EPYC)."]}}